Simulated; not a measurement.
{"formula": "MoCr2Rh5", "space_group": "I4/mmm", "property": "plasma frequency and Fermi velocity", "method": {"name": "r²SCAN", "program": "The DFT code and BoltzTraP2 26.3.1", "known_error": "In our tests on 28 metals, its plasma frequencies missed the measured ones by 13% in the median and were mostly too high, most of all in the magnets Fe and FeSn, at 1.7 and 2.6 times the measured."}, "notes": ["BoltzTraP2 interpolated the bands from 280 irreducible k-points. The sums over the Fermi surface are at 300 K, without spin–orbit coupling. The plasma frequency is Drude's, unscreened. All electrons are taken to have one mean free path λ, which isn't calculated. Correlations that make electrons heavier are left out.", "These are the figures of the magnetic order that is given, and can change much with that order.", "The remaining notes are on the crystal's structure and ground state.", "r²SCAN puts the magnetic metals Cr, Fe and Co too low in energy beside many of their compounds, so one that has been made can seem unstable, most of all where that element is among its competing phases.", "r²SCAN can give a metal moments that are too large, or that the real one lacks, and can choose the wrong order."], "structure": {"cell": {"a": 5.42, "c": 7.509}, "sites": [["Mo", "2a", 0, 0, 0], ["Cr", "4c", 0, 0.5, 0], ["Rh", "2b", 0, 0, 0.5], ["Rh", "8f", 0.25, 0.25, 0.25]], "relaxed_in": "r²SCAN", "starting_structure": "a calculated one from the Alexandria database"}, "values": {"plasma_frequency_eV": 5.71, "rms_fermi_velocity_1e5_m_per_s": 4.37, "resistivity_times_mean_free_path_1e-16_ohm_m2": 7.08, "lowest_plasma_frequency_eV": 5.63, "highest_plasma_frequency_eV": 5.87, "resistivity_times_mean_free_path_along_best_axis_1e-16_ohm_m2": 7.07, "resistivity_times_mean_free_path_along_worst_axis_1e-16_ohm_m2": 7.1}, "ground_state": {"method": "r²SCAN", "program": "dft", "energy_above_hull_meV_per_atom": 100, "magnetic_order": "antiferromagnetic"}, "notes_on_the_results": {"notes": ["The plasma frequency is 5.63 eV in the ab plane and 5.87 along c, with a root mean square of 5.71. On their own k-mesh, these sums have 0.90 states per eV and atom at the Fermi level.", "The resistivity times λ is 7.07 × 10⁻¹⁶ Ω m² in the ab plane and 7.10 along c, with a harmonic mean of 7.08."]}, "run_times": {"this_property": ["r²SCAN single point with band energies, 3 runs (8 atoms, 9×9×9 k-mesh, spin-polarised): from 16 s (bands at 125 k-points) to 40 s (bands at 320 k-points) on 16 vCPUs, summing to 75 s.", "BoltzTraP2, band interpolation and Boltzmann transport, 2 runs (8 atoms, 26 bands): 17 s (125 irreducible k-points) and 19 s (280 irreducible k-points) on 4 vCPUs (AMD EPYC).", "Together these used 22 vCPU-minutes."]}}